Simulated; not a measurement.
{"formula": "TiCoRuSn", "space_group": "F-43m", "property": "Mössbauer parameters", "of": {"nucleus": "99Ru"}, "method": {"name": "r²SCAN", "program": "dft", "known_error": "In our tests its isomer shifts missed 11 measured ones by 0.06 mm/s on average, of a range of 1.9."}, "notes": ["The parameters are for atoms at rest. Velocities are for the γ ray of 89.4 keV. The coupling is eQVzz, for the excited level's tabulated quadrupole moment Q of +231 mb (Stone, IAEA, INDC(NDS)-0833, 2021).", "The hyperfine field rests on the calculated magnetic order, leaves out its orbital and dipolar parts, which can be as large, and isn't given as a value. In our tests on two oxides, with parallel spins, it was 0.9 and 2.9 times the measured one.", "The isomer shift is against Ru metal, from the density at the nucleus by a straight line that is fitted to the measured shifts of 11 sites. Four of those are complex ions, which we calculated in salts of our own choice. We haven't compared this nucleus's calculated couplings with measured ones.", "Spin–orbit coupling is left out, which can move the gradients at and beside Sn. In our tests it moved some heavy elements' by next to nothing, and Bi's in Bi₂Se₃ by over half.", "The gradients are those of the magnetic state, whose order, uneven filling of the orbitals or slight distortion can give a site a gradient or an asymmetry that the structure's symmetry forbids.", "The remaining notes are on the crystal's structure and ground state.", "r²SCAN puts the magnetic metals Cr, Fe and Co too low in energy beside many of their compounds, so one that has been made can seem unstable, most of all where that element is among its competing phases.", "r²SCAN can give a metal moments that are too large, or that the real one lacks, and can choose the wrong order."], "caution": "Some of these results are doubtful; see the notes after them.", "values": {"sites": {"Ru": {"isomer_shift_mm_per_s": -0.33, "quadrupole_coupling_mm_per_s": -0.03, "contact_hyperfine_field_T": null}}}, "structure": {"cell": {"a": 6.187}, "sites": [["Ti", "4a", 0, 0, 0], ["Co", "4c", 0.25, 0.25, 0.25], ["Ru", "4d", 0.75, 0.75, 0.75], ["Sn", "4b", 0.5, 0.5, 0.5]], "relaxed_in": "r²SCAN", "starting_structure": "a calculated one from the Open Quantum Materials Database"}, "ground_state": {"method": "r²SCAN", "program": "dft", "energy_above_hull_meV_per_atom": 67, "magnetic_order": "antiferromagnetic"}, "notes_on_the_results": {"notes": ["At Ru, a coarser mesh of k-points changes the quadrupole coupling by 0.01 mm/s.", "So its gradient, in 10²¹ V/m², isn't given as a value: Vzz = −0.44 along ⟨100⟩ and η = 0.", "At Ru the calculation gives a contact hyperfine field of size 0.1 T.", "By Löwdin's projections, Ru's d orbitals hold 7.64 electrons, and dxy + dx²−y² − (dxz + dyz)/2 − dz² is 0.00, with z along the axis of Vzz. These counts move charge from anions to cations, so they compare only between sites with like neighbours, and to about 0.03 electron. A positive imbalance makes Vzz more positive, but uneven p orbitals, which aren't counted, often outweigh it.", "The structure's symmetry would allow no gradient at Ru, but the magnetic order, or a distortion too slight to be shown, breaks that symmetry."]}, "run_times": {"this_property": ["r²SCAN single point with electric field gradients, 2 runs (8 atoms, spin-polarised): 40 s (1,694 k-points) and 60 s (3,380 k-points) on 16 vCPUs (AMD EPYC).", "r²SCAN single point (8 atoms, 720 k-points, spin-polarised): 90 s on 4 vCPUs (AMD EPYC).", "Together these used 33 vCPU-minutes."]}}